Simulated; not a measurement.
{"film": "fluorosilicate glass (SiOF) with 7% F", "guest": "Mg", "charge": "+2", "method": "Plane-wave PAW DFT in our DFT code, at Γ, in fixed periodic cells with one added atom of the guest. Many starts were proposed by a learned potential, and r²SCAN found every structure here, with a cutoff of 330 eV, coarse grids and a held total spin. Energies are single points at those structures, with a free spin and the program's search for lower electronic states, in r²SCAN, r²SCAN+rVV10 and PBEsol at 570 eV, and in HSE06 and DD-PBE0 at 510 eV. (The cutoffs are smooth, and the program's warnings quote their upper ends, 10% higher.) Another method may prefer another site, spin or path than r²SCAN's. DD-PBE0 is PBE0 with 1/ε∞ of exact exchange, here 0.48. A full shell with a wide gap was tested for a magnetic state only in r²SCAN. There is no spin–orbit coupling, and no thermal or zero-point term. A cell's highest filled and lowest empty Kohn–Sham levels are given where they lie at the guest, shifted for its images, which can put them outside the gap.", "cells": "The film is modelled by 5 periodic cells, with no surface, which were chosen from 12 for a low energy and a wide gap. Each was built from chosen groups, with no dangling bond, by Wooten, Winer and Weaire's bond switching on our own rough springs, at a chosen 2.1 g/cm³, so its chemistry is assumed, and a deposited film has more defects. The learned potential PET-MAD-S 1.6 then relaxed each, with or without a brief anneal, and kept whichever of 50 or more local disturbances lowered it, and r²SCAN+rVV10 relaxed it to zero stress. This record uses 3 of them.", "check_against_measurements": "This film and charge haven't been checked. In the method's main check, which it missed, singly charged ions' barriers in SiO₂ and As₂Se₃ were about a quarter too low. Six looser comparisons were from 56% too low to 31% too high, and four disputed or doubtful measurements were missed by factors of 2 to 9.", "known_errors": "Cells' barriers scatter by a median 21% of their mean. A missed chain leaves a barrier too high, and a missed site too low. Searched twice as hard from another seed, 11 barriers under 2.8 eV moved by a mean of 7% (37% at worst). Higher ones are usually too high: 11 moved by a mean of 12% (39% at worst), mostly downwards. The RPA, at r²SCAN's structures, differed from 113 full shells' barriers by a mean of 4%, and VASP's r²SCAN from 14 barriers by 1%. In cells four times as large, 9 barriers at charge +1 moved by a mean of 1.4%, and 3 other saddles weren't found again. Real films have rarer and deeper traps, and other defects, than a few small cells do.", "film_alone": {"atoms_in_a_cell": {"Si": 36, "F": 8, "O": 68}, "density_g_per_cm3": 2.2, "r²SCAN_permittivity_at_Γ_as_a_median_of_three_cells": {"static": 3.58, "optical": 2.07}, "gap_at_Γ_eV": {"r²SCAN": 6.57, "r²SCAN+rVV10": 6.45, "PBEsol": 5.86, "HSE06": 7.68, "DD-PBE0": 10.86}}, "definitions": "A cell's barrier is the highest top on the lowest chain of hops found that takes the guest from its lowest site to a site at least 10 Å away, and counts from the lowest site. The search, in r²SCAN, pulled the guest from the low sites in many directions, ran elastic bands between some of them, converged the saddles that mattered, and relaxed to both sides of each. The other methods were run only at the first site and r²SCAN's one or two highest tops, so they can miss their own highest. It's that atom's own barrier, with no field and no other defect. The charge is the whole cell's, and the barrier has no correction for its images. The film's strain energy is that of its atoms as they stand, with the guest taken away, over the untouched film. Its lasting change compares the last site with the first, each emptied and relaxed. Two of the film's atoms count as bonded up to 0.33 Å over their covalent radii's sum, unless both are Si, Ge, B or P and they share two or more N, O or C neighbours. A bond is listed as broken or made only if their distance also changes by over 0.5 Å, and a metal's contacts with metals, Si or Ge aren't listed.", "this_charge's_mean_energy_over_the_stablest_at_mid-gap_eV": {"r²SCAN": 0.0, "HSE06": 0.0}, "mean_barrier_eV": {"r²SCAN": 1.23, "r²SCAN+rVV10": 1.21, "PBEsol": 1.13, "HSE06": 1.25, "DD-PBE0": 1.31}, "methods_spread_percent_of_r²SCAN's": 15, "methods_agree_on_the_cells'_order": true, "rates": {"about": "log₁₀ of the rate a second of such a move, from each method's mean barrier, with an assumed prefactor of 10¹³ a second, no field, and the film and the charge unchanged. An error of 0.2 eV is 1.5 powers of ten at 400 °C.", "100 °C": {"r²SCAN": -3.6, "r²SCAN+rVV10": -3.3, "PBEsol": -2.3, "HSE06": -3.9, "DD-PBE0": -4.7, "r²SCAN's_slowest_and_fastest_cells": [-5.1, -1.3]}, "400 °C": {"r²SCAN": 3.8, "r²SCAN+rVV10": 3.9, "PBEsol": 4.5, "HSE06": 3.6, "DD-PBE0": 3.2, "r²SCAN's_slowest_and_fastest_cells": [2.9, 5.0]}}, "by_cell": {"cell 1": {"search": "263 pulls and 9 bands met 72 sites and 27 converged saddles, in 6,939 force calls, of which the last 3,783 gained little or nothing.", "barrier_eV": {"r²SCAN": 1.34, "r²SCAN+rVV10": 1.33, "PBEsol": 1.22, "HSE06": 1.38, "DD-PBE0": 1.42}, "r²SCAN": {"lowest_site": {"film's_bonds_changed": "none", "neighbours_Å": "F 1.97, O 2.00, O 2.03, O 2.05", "guest's_Bader_charge_e": 1.8, "cell's_moment_μB": 0, "film's_strain_energy_eV": 1.79, "atoms_within_3.6_Å_of_the_guest_xyz": "F 1.05 0.47 1.59; O -1.38 1.26 -0.70; O -1.04 -1.53 0.83; O 0.98 -1.71 -0.55; Si -0.12 -2.77 0.17; O -1.54 -0.65 -2.41; Si -2.03 0.89 -2.21; Si -2.04 2.44 0.34; Si -2.07 -1.53 2.15; O -0.74 3.17 0.90; Si 2.64 -1.97 -0.82; F -1.31 -0.62 3.19; O -2.77 1.62 1.51"}, "highest_top": {"distance_from_the_lowest_site_Å": 4.2, "film's_bonds_changed_since_then": "none", "neighbours_Å": "F 2.02, O 2.06, O 2.08, O 2.15, F 2.26, O 2.61", "guest's_Bader_charge_e": 1.8, "cell's_moment_μB": 0, "lowest_empty_level": {"over_the_film's_valence_edge_eV": 3.99, "share_on_the_guest": 0.26}, "film's_strain_energy_eV": 2.45, "atoms_within_3.6_Å_of_the_guest_xyz": "F 1.04 -0.55 -1.64; O -1.15 -0.62 1.59; O -0.93 1.70 0.78; O -0.22 1.46 -1.57; F 1.78 1.26 0.58; O -2.22 -1.26 -0.56; Si 1.12 0.94 -2.36; Si -1.71 0.92 2.01; Si -0.77 2.66 -0.56; Si -2.10 -1.84 0.94; O 2.48 1.56 -1.79; Si 3.13 1.63 -0.31; O -1.29 -3.21 0.97"}, "hops": [{"top_eV": 1.34, "neighbours_at_the_top_Å": "F 2.02, O 2.06, O 2.08, O 2.15, F 2.26, O 2.61", "next_site_eV": 0.57, "neighbours_there_Å": "F 2.02, O 2.04, F 2.08, O 2.10, O 2.10", "guest_moves_Å": 6.8, "film's_largest_move_Å": 0.5, "lesser_sites_passed": 5}, {"top_eV": 0.84, "neighbours_at_the_top_Å": "F 1.96, O 2.00, O 2.02, O 2.55, O 2.60", "next_site_eV": 0.33, "neighbours_there_Å": "F 2.00, O 2.03, O 2.03, F 2.09, O 2.18", "guest_moves_Å": 3.4, "film's_largest_move_Å": 0.6, "lesser_sites_passed": 1}, {"top_eV": 0.67, "neighbours_at_the_top_Å": "F 1.94, F 2.11, O 2.12, O 2.15, O 2.45, O 2.50", "next_site_eV": 0.0, "neighbours_there_Å": "F 1.97, O 2.00, O 2.03, O 2.05", "guest_moves_Å": 2.9, "film's_largest_move_Å": 0.4}], "film's_bonds_changed_at_the_end": "none", "lasting_change_in_the_film_eV": 0.0}}, "cell 2": {"search": "204 pulls and 14 bands met 64 sites and 19 converged saddles, in 5,786 force calls, of which the last 3,891 gained little or nothing.", "barrier_eV": {"r²SCAN": 1.06, "r²SCAN+rVV10": 1.03, "PBEsol": 0.95, "HSE06": 1.11, "DD-PBE0": 1.12}, "r²SCAN": {"lowest_site": {"film's_bonds_changed": "none", "neighbours_Å": "O 2.00, F 2.02, O 2.07, O 2.22, F 2.25", "guest's_Bader_charge_e": 1.81, "cell's_moment_μB": 0, "film's_strain_energy_eV": 2.05, "atoms_within_3.6_Å_of_the_guest_xyz": "O -1.13 -1.47 0.74; F 1.10 -0.95 -1.40; O 1.80 0.69 0.75; O -2.11 0.28 -0.63; F -0.06 0.53 2.18; Si -2.65 -0.97 0.32; Si 1.53 0.76 2.41; Si -0.69 -2.77 1.70; O 0.76 -2.38 2.24; Si 3.27 0.93 -0.04; O -1.52 1.76 -2.61; Si 1.48 -1.19 -3.01; Si -2.82 1.18 -1.86; O 2.91 1.48 -1.50"}, "highest_top": {"distance_from_the_lowest_site_Å": 8.7, "film's_bonds_changed_since_then": "none", "neighbours_Å": "O 1.98, F 2.00, O 2.00, O 2.07", "guest's_Bader_charge_e": 1.79, "cell's_moment_μB": 0, "film's_strain_energy_eV": 2.17, "atoms_within_3.6_Å_of_the_guest_xyz": "O -1.65 1.08 -0.20; F 0.01 0.77 -1.84; O 1.60 -1.21 0.00; O 0.63 -0.13 1.97; Si 1.27 -1.62 1.56; Si -1.42 1.59 -1.77; O -1.12 -2.56 -0.82; O -0.03 -2.55 1.49; Si 2.67 -1.06 -1.30; Si -2.73 1.15 1.09; O -2.50 -0.20 1.93; F -0.06 3.24 0.94; O 3.07 0.50 -1.32; O 1.81 -1.37 -2.61; Si 0.34 0.58 3.48"}, "hops": [{"top_eV": 0.72, "neighbours_at_the_top_Å": "F 1.88, O 2.01, O 2.01, O 2.36", "next_site_eV": 0.47, "neighbours_there_Å": "F 1.92, O 2.06, F 2.06, O 2.10, O 2.18", "guest_moves_Å": 2.9, "film's_largest_move_Å": 1.2, "lesser_sites_passed": 2}, {"top_eV": 0.8, "neighbours_at_the_top_Å": "F 1.93, O 1.97, F 2.04, O 2.10", "next_site_eV": 0.19, "neighbours_there_Å": "F 1.97, O 2.11, F 2.15, O 2.19, O 2.21, O 2.25", "guest_moves_Å": 2.4, "film's_largest_move_Å": 0.8, "lesser_sites_passed": 1}, {"top_eV": 0.65, "neighbours_at_the_top_Å": "F 1.88, O 1.98, O 2.08, O 2.10", "next_site_eV": 0.45, "neighbours_there_Å": "F 1.96, O 2.05, O 2.08, O 2.11, F 2.24, O 2.45", "guest_moves_Å": 2.2, "film's_largest_move_Å": 0.6, "lesser_sites_passed": 2}, {"top_eV": 0.89, "neighbours_at_the_top_Å": "F 1.92, O 2.00, F 2.07, O 2.45, O 2.58", "next_site_eV": 0.01, "neighbours_there_Å": "F 2.02, F 2.04, O 2.06, O 2.12, O 2.27, O 2.36", "guest_moves_Å": 2.5, "film's_largest_move_Å": 0.8}, {"top_eV": 1.06, "neighbours_at_the_top_Å": "O 1.98, F 2.00, O 2.00, O 2.07", "next_site_eV": 0.56, "neighbours_there_Å": "F 2.02, O 2.07, O 2.08, O 2.22, O 2.27, O 2.29", "guest_moves_Å": 3.1, "film's_largest_move_Å": 1.1}, {"top_eV": 0.97, "neighbours_at_the_top_Å": "F 1.95, O 2.04, O 2.09, O 2.11, O 2.11, O 2.45", "next_site_eV": 0.9, "neighbours_there_Å": "F 2.04, O 2.04, O 2.09, O 2.09, O 2.11, O 2.15, F 2.31", "guest_moves_Å": 1.5, "film's_largest_move_Å": 1.2}], "film's_bonds_changed_at_the_end": "none", "lasting_change_in_the_film_eV": 0.0}}, "cell 3": {"search": "169 pulls and 8 bands met 63 sites and 18 converged saddles, in 5,086 force calls, of which the last 3,903 gained little or nothing.", "barrier_eV": {"r²SCAN": 1.27, "r²SCAN+rVV10": 1.29, "PBEsol": 1.21, "HSE06": 1.26, "DD-PBE0": 1.39}, "r²SCAN": {"lowest_site": {"film's_bonds_changed": "none", "neighbours_Å": "O 2.03, O 2.06, O 2.14, O 2.19, O 2.20, O 2.31", "guest's_Bader_charge_e": 1.78, "cell's_moment_μB": 0, "film's_strain_energy_eV": 2.08, "atoms_within_3.6_Å_of_the_guest_xyz": "O 1.68 0.81 0.82; O -0.86 -1.32 1.33; O -1.32 1.29 -1.08; O 0.03 -0.43 -2.15; O 1.76 -1.19 -0.56; O -1.52 1.08 1.35; Si 2.85 -0.20 0.18; Si -1.75 -0.26 2.29; Si -0.95 0.81 -2.63; Si 1.44 -1.28 -2.19; Si -2.48 1.55 0.07; Si 1.80 2.02 1.98; Si -1.04 -2.98 1.18; O -1.53 -3.23 -0.32"}, "highest_top": {"distance_from_the_lowest_site_Å": 9.5, "film's_bonds_changed_since_then": "none", "neighbours_Å": "F 1.95, O 2.00, F 2.09, O 2.21", "guest's_Bader_charge_e": 1.82, "cell's_moment_μB": 0, "lowest_empty_level": {"over_the_film's_valence_edge_eV": 3.66, "share_on_the_guest": 0.32}, "film's_strain_energy_eV": 2.68, "atoms_within_3.6_Å_of_the_guest_xyz": "F -0.63 1.75 -0.59; O 0.29 -0.99 1.72; F 2.03 0.01 -0.46; O -1.93 -0.78 0.71; Si -1.30 -1.25 2.18; O 0.28 2.40 1.52; Si -0.49 3.15 0.31; F -0.26 -3.22 -0.17; Si 1.70 -1.25 2.59; O -1.12 0.50 -3.15; O -3.02 -0.22 -1.54; Si -3.39 -0.30 0.02; Si 3.23 -1.10 -0.04; O 2.86 -1.33 1.48"}, "hops": [{"top_eV": 1.0, "neighbours_at_the_top_Å": "O 2.01, O 2.07, O 2.10, O 2.16, O 2.46, O 2.48", "next_site_eV": 0.1, "neighbours_there_Å": "O 2.15, O 2.20, O 2.22, O 2.23, O 2.25, O 2.38, O 2.43", "guest_moves_Å": 4.6, "film's_largest_move_Å": 0.7, "lesser_sites_passed": 1}, {"top_eV": 1.04, "neighbours_at_the_top_Å": "O 1.97, O 2.03, O 2.08, O 2.17", "next_site_eV": 0.45, "neighbours_there_Å": "O 2.06, O 2.08, O 2.15, O 2.19, O 2.21, O 2.48", "guest_moves_Å": 2.8, "film's_largest_move_Å": 1.2}, {"top_eV": 1.27, "neighbours_at_the_top_Å": "F 1.95, O 2.00, F 2.09, O 2.21", "next_site_eV": 1.04, "neighbours_there_Å": "O 2.04, F 2.10, F 2.16, O 2.17, O 2.21", "guest_moves_Å": 3.2, "film's_largest_move_Å": 1.6, "lesser_sites_passed": 3}], "film's_bonds_changed_at_the_end": "none", "lasting_change_in_the_film_eV": 0.31}}}, "run_times": ["further relaxations at one charge, in r²SCAN at the searches' cutoff, in our DFT code, 3 runs (113 atoms): 1,107 to 1,398 s each on 8 vCPUs (AMD EPYC).", "a stretch of the search for hops, in r²SCAN at the searches' cutoff, in our DFT code, 9 runs (113 atoms): 1,351 to 7,421 s each on 8 vCPUs (AMD EPYC).", "bands that could complete a lower chain, in r²SCAN at the searches' cutoff, in our DFT code, 3 runs (113 atoms): 34 to 49 s each on one H100.", "single points in r²SCAN, with the search for lower states, in our DFT code, 8 runs (112 to 113 atoms): 39 to 756 s each on 8 vCPUs (AMD EPYC, Intel Xeon).", "single points in r²SCAN, then r²SCAN+rVV10, then PBEsol, with the search for lower states, in our DFT code, 7 runs (113 atoms): 72 to 230 s each on 8 vCPUs (AMD EPYC, Intel Xeon).", "single points in HSE06, then DD-PBE0, with the search for lower states, in our DFT code, 3 runs (113 atoms): 126 to 202 s each on 16 vCPUs (AMD EPYC, Intel Xeon).", "relaxations of the film with the guest taken out, in r²SCAN at the searches' cutoff, in our DFT code, 3 runs (112 atoms): 305 to 650 s each on 4 vCPUs (AMD EPYC, Intel Xeon).", "single points in HSE06, then DD-PBE0, with the search for lower states, in our DFT code, 2 runs (113 atoms): 17 to 19 s each on one H100.", "single points in HSE06, then DD-PBE0, with the search for lower states, in our DFT code, 2 runs (113 atoms): 13 s each on one H200."]}